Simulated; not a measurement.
{"formula": "SrPd", "space_group": "Cmcm", "property": "relaxed structure and formation energy", "method": {"name": "r²SCAN", "program": "dft", "known_error": "On alloys and other crystals with few anions or none in our tests, it missed measured formation enthalpies by 0.05 eV per atom and volumes by 1.5% on average."}, "notes": ["A learned potential took the relaxation's first steps, and DFT finished it. No distortion of lower symmetry was looked for, except any that an order of spins or orbitals brings, so the crystal may be unstable against one.", "The hull is built from a list of measured and predicted phases of these elements, in the same method. Most of those were relaxed by a learned potential and then loosely by DFT, which in a few left the potential's cell as it was.", "In our tests the cohesive energies of 22 transition metals missed by 0.4 eV per atom on average, and a compound carries its elements' errors in proportion.", "The states at the Fermi level are averaged over about 0.1 eV."], "structure": {"cell": {"a": 4.244, "b": 11.335, "c": 4.514}, "sites": [["Sr", "4c", 0, 0.139, 0.25], ["Pd", "4c", 0, 0.429, 0.25]], "relaxed_in": "r²SCAN", "before_relaxation": {"source": "a calculated one from the Materials Project", "space_group": "Cmcm", "cell": {"a": 4.252, "b": 11.339, "c": 4.522}, "sites": [["Sr", "4c", 0, 0.1393, 0.25], ["Pd", "4c", 0, 0.4294, 0.25]]}}, "values": {"formation_energy_eV_per_atom": -0.606, "energy_above_hull_meV_per_atom": 0, "cohesive_energy_eV_per_atom": 3.55, "band_gap_eV": 0.0, "states_at_fermi_level_per_eV_per_atom": 0.24, "unenhanced_sommerfeld_coefficient_mJ_per_K2_per_mol_of_atoms": 0.57, "density_g_per_cm3": 5.94, "volume_Å3_per_atom": 27.14, "magnetic_order": "none", "dimensions_of_bonding": 3, "is_polar": false, "nearest_neighbours_Å": {"Pd–Pd": 2.77, "Sr–Pd": 3.19}, "neighbours": {"Sr": "7 Pd (6 at 3.19 and 1 at 3.29 Å) and 6 Sr (2 at 3.88 and 4 at 3.99 Å)", "Pd": "2 Pd at 2.77 Å (109° apart) and 7 Sr (6 at 3.19 and 1 at 3.29 Å)"}, "lowest_mixture_of_other_formulas": [{"formula": "Sr5Pd4", "space_group": "Pnma", "share_of_atoms": 0.643, "formation_energy_eV_per_atom": -0.564, "structure_is_by_analogy": true}, {"formula": "Sr2Pd3", "space_group": "Cmce", "share_of_atoms": 0.357, "formation_energy_eV_per_atom": -0.644, "structure_is_from": "OQMD"}], "energy_above_that_mixture_meV_per_atom": -13}, "notes_on_the_results": {"notes": ["The formation energy is relative to fcc Sr (ferromagnetic in r²SCAN, unlike the real metal; the moments lower it by about 8 meV per atom) and fcc Pd (ferromagnetic in r²SCAN, unlike the real metal; the moments lower it by about 10 meV per atom).", "Another structure of this formula, one built by analogy with a form of YbPd, in space group Pnma, lies 9 meV per atom above the crystal.", "The relaxed crystal is itself among the listed phases, one from the Materials Project, and the Materials Project or the COD lists a sample in its space group.", "No lower state came from starting with parallel spins.", "It has no gap, as the valence and conduction bands overlap, by at least 0.45 eV."]}, "run_times": {"relaxation_and_ground_state": ["r²SCAN single point, 4 runs (4 atoms): from 3 s (288 k-points, light settings) to 21 s (288 k-points, spin-polarised, light settings) on 4 vCPUs (Intel Xeon), summing to 48 s.", "r²SCAN relaxation (4 atoms, 420 k-points, 4 steps): 21 s on 4 vCPUs (AMD EPYC).", "r²SCAN relaxation (4 atoms, 1,944 k-points, 8 steps): 35 s on 16 vCPUs (AMD EPYC).", "r²SCAN single point with band energies, 3 runs (4 atoms, 420 k-points): from 5 s (bands at 25 k-points) to 18 s (bands at 351 k-points) on 4 vCPUs, summing to 36 s.", "r²SCAN single point with band energies (4 atoms, 420 k-points, bands at 1,108 k-points): 10 s on 16 vCPUs (AMD EPYC).", "Together these used 19 vCPU-minutes."]}}